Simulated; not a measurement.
{"formula": "Tl3Cr2ZrSe6", "space_group": "C2/m", "property": "electric field gradients and quadrupole couplings", "method": {"name": "r²SCAN+rVV10", "program": "dft", "known_error": "In our tests on 74 crystals, none a known magnet or with a U, 83 quadrupole couplings lay typically 10% from the measured ones, but small ones can be far off, and in four salts with nearly degenerate d orbitals Fe's Mössbauer splittings were mostly 1.6 to 3 times too large."}, "notes": ["The gradients are for atoms at rest. Vzz is the tensor's principal value of largest size. A coupling is the size of eQVzz/h, for the isotope's tabulated quadrupole moment Q (Stone, IAEA, INDC(NDS)-0833, 2021). A site's number counts its element's sites in the structure's order.", "Spin–orbit coupling is left out, which can move the gradients at and beside Tl. In our tests it moved some heavy elements' by next to nothing, and Bi's in Bi₂Se₃ by over half.", "We haven't compared a gradient at Tl1 and Tl2 with measurement, so the known error doesn't cover it.", "The gradients are those of the magnetic state, whose order, uneven filling of the orbitals or slight distortion can give a site a gradient or an asymmetry that the structure's symmetry forbids. Where it makes a site's atoms differ, the largest is given. An NQR line leaves out the hyperfine field of that order, which would split it.", "The remaining notes are on the crystal's structure and ground state.", "Without a U, r²SCAN+rVV10 can turn an insulating sulfide or selenide with moments into a metal, as r²SCAN did GaV₄S₈ in our tests, though most such metals had no gap in HSE06 either.", "r²SCAN+rVV10 can give a metal moments that are too large, or that the real one lacks, and can choose the wrong order."], "caution": "Some of these results are doubtful; see the notes after them.", "values": {"sites": {"Tl1": {"Vzz_1e21_V_per_m2": -1.42, "asymmetry": 0.42}, "Tl2": {"Vzz_1e21_V_per_m2": 1.38, "asymmetry": 0.46}, "Cr": {"Vzz_1e21_V_per_m2": -0.44, "asymmetry": 0.21, "Vzz_axis": "at 55° to its shortest bond (to Se)", "isotope": "53Cr", "quadrupole_coupling_size_MHz": 1.61, "highest_NQR_line_MHz": 0.81}, "Zr": {"Vzz_1e21_V_per_m2": 0.8, "asymmetry": 0.64, "isotope": "91Zr", "quadrupole_coupling_size_MHz": 3.38, "highest_NQR_line_MHz": 0.95}, "Se1": {"Vzz_1e21_V_per_m2": -8.57, "asymmetry": 0.01}, "Se2": {"Vzz_1e21_V_per_m2": -8.67, "asymmetry": 0.11}}}, "structure": {"cell": {"a": 6.508, "b": 11.274, "c": 8.247, "beta": 105.31}, "sites": [["Tl", "2a", 0, 0, 0], ["Tl", "4g", 0, 0.3355, 0], ["Cr", "4h", 0, 0.1664, 0.5], ["Zr", "2d", 0, 0.5, 0.5], ["Se", "4i", 0.2146, 0, 0.6833], ["Se", "8j", 0.235, 0.3263, 0.6847]], "relaxed_in": "r²SCAN+rVV10", "starting_structure": "a calculated one from the Alexandria database"}, "ground_state": {"method": "r²SCAN+rVV10", "program": "dft", "energy_above_hull_meV_per_atom": 18, "magnetic_order": "ferromagnetic"}, "notes_on_the_results": {"notes": ["At Cr, a coarser mesh of k-points changes the gradient by 8%.", "By Löwdin's projections, Cr's d orbitals hold 4.74 electrons, and dxy + dx²−y² − (dxz + dyz)/2 − dz² is +0.01, with z along the axis of Vzz. These counts move charge from anions to cations, so they compare only between sites with like neighbours, and to about 0.03 electron. A positive imbalance makes Vzz more positive, but uneven p orbitals, which aren't counted, often outweigh it.", "At Tl1, Tl2, Zr, Se1 and Se2, a coarser mesh of k-points may change the gradient by up to a quarter, or by 0.04 × 10²¹ V/m² where it is small."]}, "run_times": {"this_property": ["r²SCAN+rVV10 single point with electric field gradients, 2 runs (12 atoms, spin-polarised): 86 s (324 k-points) and 2.2 min (640 k-points) on 16 vCPUs (Intel Xeon).", "r²SCAN+rVV10 single point (12 atoms, 384 k-points, spin-polarised): 5.8 min on 16 vCPUs (Intel Xeon).", "Together these used 2.5 vCPU-hours."]}}